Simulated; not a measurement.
{"material": "amorphous Nb₀.₇Tm₀.₃O₂.₂ on Si", "family": "amorphous insulators on silicon, germanium and other cubic channels", "design": {"channel": "Si", "host": "Nb", "guest": "Tm", "share": 0.3, "nitrogen": 0}, "what": "one periodic stack of amorphous Nb₀.₇Tm₀.₃O₂.₂ and Si(001), with two interfaces", "formula": "Nb24Tm10O91Si88", "method": "A stack is periodic, with two abrupt interfaces on Si(001), and has no native oxide, interlayer, hydrogen or fixed charge. The insulator has just enough extra anions to take the electrons of the faces' cut bonds. The insulator was melted and quenched between the faces by the learned potential PET-MAD, with every mass set to 25 u, under restraints that keep the channel whole, its back bonds free of anions, the anions apart and the film unpolarised. Then r²SCAN relaxed it for up to about eight steps at one k-point, with the channel's inner planes held, and lined up the two sides by the potentials at their atoms. The insulator's edges are medians over 6 cells of the glass alone, which PET-MAD quenched and r²SCAN relaxed. They are from PBE0 with 1/ε∞ of exact exchange, in one snapshot of PET-MAD's zero-point and 300 K vibrations. The channel's edges are HSE06's at r²SCAN's lattice, with the valence edge raised as spin–orbit coupling raises r²SCAN's. The code is our DFT code, but for the channel's lattice and spin–orbit shift and the glass's ε∞, which are VASP's.", "check_against_measurements": {"summary": "This method failed its check, against internal photoemission from one group on 12 channels and photoemission from seven groups on silicon. Between channels, a change in the insulator's conduction edge over the channel's valence edge was 0.68 eV off (root mean square), where 0.5 was allowed and predicting no change gives 0.70. A change of insulator was 0.69 eV off for electrons, against 0.64, and 0.87 for holes, against 0.92. Without silica, both were about twice as far off as predicting no change. Against internal photoemission, the conduction edges of insulators other than silica lay 0.5 eV too low on silicon, on average, and 0.5 eV too high on germanium. Barriers for holes were 0.7 eV too high on average, and Al₂O₃'s and HfO₂'s on silicon 0.9 to 2.3 eV too high. Nine of the alloy channels weren't compared, SiGe among them. The channel's gap, which the barrier for electrons subtracts, is unchecked, as are the density, the permittivity and the bonds.", "properties": {}}, "known_limit": "Where our DFT code holds a lanthanide's 4f shell in the core, it uses pslibrary's PAW files with an added f projector. That projector was set by agreement with VASP, so a repeat in VASP isn't wholly independent.", "caveats": ["The potential feels no long-range field, and it sets where the ions near the interface end up, and so the interface's dipole. Melting eight pairs again in r²SCAN moved their mean barriers by up to 0.7 eV, and the standard errors leave that out.", "A stack has a gap if r²SCAN gives it over 0.3 eV at its one k-point. The others are averaged in, and the mean is unsound if they are the majority.", "The learned potential treated Tm as Lu. DFT has Tm with its 4f shell in the core, so the edges leave out any 4f levels.", "By our own rule, a cell is partly crystallised if its cations' strongest Bragg peak is over half a perfect crystal's. Glassy ones have 0.15 to 0.4 of it, and some lie between.", "The hybrid's gaps of these glasses can miss those of real films by about 2 eV either way. Silica's is 9.9 eV against a measured 8.9 (Afanas'ev and Stesmans, 2000)."], "this_stack": {"electron_barrier_ev": 0.398, "hole_barrier_ev": 3.918, "r2scan_gap_at_one_k_point_ev": 0.495}, "mean_of_all_stacks": {"electron_barrier_ev": null, "hole_barrier_ev": null, "percent_with_a_gap": 40.0}, "partly_crystallised": false, "strongest_bragg_peak_of_the_cations": 0.342, "mean_atom_of_the_channel_faces": {"bonds_to_insulator_anions": 2.0, "bonds_to_insulator_cations": 0.0, "bonds_along_the_face": 0.0, "share_with_under_four_bonds": 0.0}, "largest_force_left_ev_angstrom": 0.047, "quench_ps": 14.1, "structure_from_learned_potential": {"lattice_angstrom": [[10.88, 0.0, 0.0], [0.0, 10.88, 0.0], [0.0, 0.0, 31.74]], "sites_fractional": [["Si", 0.9793, 0.9652, 0.4305], ["Si", 0.2622, 0.2815, 0.43], ["Si", 0.9717, 0.4761, 0.4295], ["Si", 0.2622, 0.7734, 0.4284], ["Si", 0.4715, 0.9812, 0.4274], ["Si", 0.773, 0.2636, 0.4254], ["Si", 0.4869, 0.4716, 0.4276], ["Si", 0.7519, 0.7767, 0.4303], ["Si", 0.1201, 0.3801, 0.3854], ["Si", 0.3627, 0.1274, 0.388], ["Si", 0.1201, 0.8704, 0.3838], ["Si", 0.3748, 0.6234, 0.3889], ["Si", 0.6264, 0.3688, 0.384], ["Si", 0.8837, 0.1192, 0.3868], ["Si", 0.6205, 0.8822, 0.3845], ["Si", 0.8636, 0.6255, 0.3892], ["Si", 0.0029, 0.2475, 0.343], ["Si", 0.2453, 0.0003, 0.343], ["Si", 0.9945, 0.7423, 0.3435], ["Si", 0.2497, 0.5029, 0.3436], ["Si", 0.4957, 0.2446, 0.3434], ["Si", 0.751, 0.0036, 0.3429], ["Si", 0.4989, 0.748, 0.3438], ["Si", 0.7476, 0.5013, 0.3431], ["Si", 0.125, 0.125, 0.2999], ["Si", 0.375, 0.375, 0.2999], ["Si", 0.125, 0.625, 0.2999], ["Si", 0.375, 0.875, 0.2999], ["Si", 0.625, 0.125, 0.2999], ["Si", 0.875, 0.375, 0.2999], ["Si", 0.625, 0.625, 0.2999], ["Si", 0.875, 0.875, 0.2999], ["Si", 0.0, 0.0, 0.2571], ["Si", 0.25, 0.25, 0.2571], ["Si", 0.0, 0.5, 0.2571], ["Si", 0.25, 0.75, 0.2571], ["Si", 0.5, 0.0, 0.2571], ["Si", 0.75, 0.25, 0.2571], ["Si", 0.5, 0.5, 0.2571], ["Si", 0.75, 0.75, 0.2571], ["Si", 0.125, 0.375, 0.2142], ["Si", 0.375, 0.125, 0.2142], ["Si", 0.125, 0.875, 0.2142], ["Si", 0.375, 0.625, 0.2142], ["Si", 0.625, 0.375, 0.2142], ["Si", 0.875, 0.125, 0.2142], ["Si", 0.625, 0.875, 0.2142], ["Si", 0.875, 0.625, 0.2142], ["Si", 0.0, 0.25, 0.1714], ["Si", 0.25, 0.0, 0.1714], ["Si", 0.0, 0.75, 0.1714], ["Si", 0.25, 0.5, 0.1714], ["Si", 0.5, 0.25, 0.1714], ["Si", 0.75, 0.0, 0.1714], ["Si", 0.5, 0.75, 0.1714], ["Si", 0.75, 0.5, 0.1714], ["Si", 0.125, 0.125, 0.1285], ["Si", 0.375, 0.375, 0.1285], ["Si", 0.125, 0.625, 0.1285], ["Si", 0.375, 0.875, 0.1285], ["Si", 0.625, 0.125, 0.1285], ["Si", 0.875, 0.375, 0.1285], ["Si", 0.625, 0.625, 0.1285], ["Si", 0.875, 0.875, 0.1285], ["Si", 0.0005, 0.0041, 0.0851], ["Si", 0.2468, 0.2527, 0.0851], ["Si", 0.0036, 0.5017, 0.0847], ["Si", 0.2462, 0.7503, 0.0849], ["Si", 0.5049, 0.9999, 0.0864], ["Si", 0.7489, 0.25, 0.0847], ["Si", 0.4993, 0.504, 0.0852], ["Si", 0.746, 0.7533, 0.0858], ["Si", 0.1318, 0.3824, 0.0389], ["Si", 0.3785, 0.1254, 0.0465], ["Si", 0.1274, 0.8828, 0.0424], ["Si", 0.3728, 0.6275, 0.0412], ["Si", 0.629, 0.3834, 0.0428], ["Si", 0.878, 0.1287, 0.0406], ["Si", 0.6289, 0.8817, 0.0405], ["Si", 0.8776, 0.6342, 0.0453], ["Si", 0.9819, 0.279, 0.9993], ["Si", 0.2766, 0.9891, 0.0012], ["Si", 0.9833, 0.7741, 0.0018], ["Si", 0.2826, 0.4812, 0.9934], ["Si", 0.4821, 0.2697, 0.0056], ["Si", 0.7798, 0.9812, 0.9964], ["Si", 0.4755, 0.7787, 0.002], ["Si", 0.7761, 0.4941, 0.0021], ["O", 0.4097, 0.6636, 0.7839], ["O", 0.8805, 0.8753, 0.9849], ["O", 0.7099, 0.1905, 0.464], ["O", 0.1949, 0.7453, 0.4732], ["O", 0.4627, 0.7681, 0.6207], ["O", 0.0615, 0.0103, 0.8895], ["Tm", 0.924, 0.3678, 0.6985], ["Nb", 0.9102, 0.0923, 0.5669], ["O", 0.2745, 0.4926, 0.7703], ["O", 0.6069, 0.8101, 0.5626], ["O", 0.2889, 0.5361, 0.6172], ["O", 0.014, 0.2056, 0.5425], ["O", 0.761, 0.314, 0.9273], ["O", 0.2, 0.2233, 0.6018], ["Tm", 0.057, 0.0933, 0.7498], ["O", 0.005, 0.4675, 0.9152], ["Nb", 0.2455, 0.3563, 0.7293], ["Tm", 0.5251, 0.7011, 0.5115], ["O", 0.3814, 0.3698, 0.4429], ["O", 0.7369, 0.0379, 0.9499], ["O", 0.0008, 0.9415, 0.5636], ["O", 0.244, 0.0709, 0.5335], ["O", 0.6854, 0.0655, 0.7243], ["Nb", 0.7375, 0.7871, 0.8357], ["O", 0.3758, 0.3635, 0.9888], ["O", 0.3675, 0.8323, 0.5339], ["O", 0.4392, 0.3617, 0.7394], ["Tm", 0.1119, 0.6362, 0.9083], ["Nb", 0.0882, 0.8672, 0.6878], ["O", 0.3483, 0.322, 0.5448], ["O", 0.544, 0.2023, 0.9643], ["O", 0.6683, 0.741, 0.4701], ["O", 0.5246, 0.0501, 0.5585], ["Nb", 0.6475, 0.4749, 0.6945], ["O", 0.5443, 0.5468, 0.5597], ["O", 0.9685, 0.9197, 0.6428], ["Tm", 0.16, 0.8983, 0.517], ["O", 0.2266, 0.8105, 0.8076], ["O", 0.8694, 0.3696, 0.4414], ["Nb", 0.9429, 0.0658, 0.8496], ["O", 0.3755, 0.882, 0.987], ["O", 0.3745, 0.8711, 0.4415], ["O", 0.5204, 0.0366, 0.4724], ["O", 0.8029, 0.5106, 0.6797], ["O", 0.2327, 0.0675, 0.9618], ["O", 0.3715, 0.6129, 0.6986], ["O", 0.7682, 0.0709, 0.5348], ["O", 0.9102, 0.1554, 0.793], ["Nb", 0.9242, 0.3337, 0.9017], ["O", 0.1895, 0.7627, 0.7228], ["O", 0.855, 0.4249, 0.8488], ["O", 0.0353, 0.2368, 0.8676], ["O", 0.8101, 0.1848, 0.8645], ["O", 0.2634, 0.3235, 0.6704], ["O", 0.8569, 0.1357, 0.6183], ["Nb", 0.5618, 0.1769, 0.732], ["O", 0.5674, 0.1425, 0.8771], ["Tm", 0.8274, 0.0364, 0.6791], ["Tm", 0.1847, 0.1724, 0.9112], ["O", 0.8346, 0.93, 0.8507], ["O", 0.579, 0.2889, 0.5248], ["O", 0.5302, 0.7133, 0.9601], ["Tm", 0.4303, 0.201, 0.8366], ["O", 0.295, 0.0583, 0.8605], ["O", 0.3222, 0.9758, 0.6128], ["O", 0.6526, 0.2768, 0.7915], ["Nb", 0.1735, 0.3969, 0.616], ["O", 0.0148, 0.2379, 0.9502], ["O", 0.808, 0.6792, 0.7927], ["O", 0.0931, 0.4199, 0.7236], ["O", 0.0475, 0.7033, 0.9644], ["O", 0.5302, 0.4427, 0.9196], ["O", 0.1347, 0.4219, 0.5581], ["O", 0.6979, 0.9066, 0.6435], ["O", 0.0652, 0.9942, 0.8111], ["O", 0.2638, 0.5214, 0.9435], ["O", 0.8652, 0.8712, 0.4422], ["O", 0.038, 0.5255, 0.4707], ["O", 0.321, 0.2984, 0.8877], ["Nb", 0.8085, 0.2931, 0.8073], ["O", 0.1766, 0.0124, 0.6924], ["Nb", 0.9923, 0.7876, 0.6006], ["O", 0.5486, 0.5086, 0.4734], ["O", 0.2133, 0.2107, 0.7556], ["Nb", 0.9288, 0.5692, 0.811], ["Nb", 0.1966, 0.2291, 0.536], ["O", 0.2268, 0.5395, 0.8602], ["Nb", 0.2362, 0.6768, 0.7711], ["O", 0.4545, 0.4149, 0.8306], ["Nb", 0.6653, 0.7648, 0.6185], ["Nb", 0.6613, 0.1748, 0.9227], ["Nb", 0.358, 0.4751, 0.8872], ["Nb", 0.4608, 0.497, 0.7784], ["O", 0.9664, 0.9193, 0.7238], ["O", 0.6854, 0.3109, 0.7059], ["O", 0.7264, 0.555, 0.959], ["O", 0.1991, 0.2561, 0.4757], ["Tm", 0.1572, 0.5808, 0.5163], ["O", 0.6177, 0.6519, 0.6605], ["O", 0.0935, 0.7318, 0.644], ["O", 0.054, 0.9932, 0.4728], ["O", 0.8352, 0.7183, 0.601], ["O", 0.9442, 0.1752, 0.7043], ["O", 0.5177, 0.4494, 0.653], ["O", 0.8787, 0.4123, 0.7705], ["Nb", 0.4277, 0.5997, 0.6471], ["Nb", 0.5917, 0.6005, 0.9199], ["O", 0.8831, 0.391, 0.9929], ["O", 0.6123, 0.5343, 0.7505], ["Nb", 0.6161, 0.1294, 0.5117], ["O", 0.4512, 0.6278, 0.8834], ["O", 0.4671, 0.1264, 0.777], ["Tm", 0.2975, 0.127, 0.6541], ["O", 0.7014, 0.6762, 0.8795], ["O", 0.205, 0.8075, 0.8929], ["O", 0.3503, 0.5613, 0.5108], ["O", 0.0702, 0.6114, 0.7815], ["O", 0.4631, 0.1435, 0.686], ["Nb", 0.4669, 0.4364, 0.5258], ["O", 0.0904, 0.7312, 0.5547], ["Nb", 0.1917, 0.923, 0.8533], ["O", 0.0278, 0.4121, 0.641], ["O", 0.6032, 0.8427, 0.8163], ["O", 0.9692, 0.6527, 0.858], ["Nb", 0.4401, 0.9096, 0.5789]]}, "structure_after_r2scan": {"lattice_angstrom": [[10.88, 0.0, 0.0], [0.0, 10.88, 0.0], [0.0, 0.0, 31.74]], "sites_fractional": [["Si", 0.9787, 0.9657, 0.4293], ["Si", 0.2657, 0.2817, 0.4289], ["Si", 0.9696, 0.4735, 0.428], ["Si", 0.2631, 0.7711, 0.4267], ["Si", 0.472, 0.976, 0.4259], ["Si", 0.7727, 0.2631, 0.4229], ["Si", 0.4876, 0.4723, 0.4262], ["Si", 0.7525, 0.7773, 0.4299], ["Si", 0.1207, 0.3789, 0.3853], ["Si", 0.3632, 0.125, 0.3881], ["Si", 0.1203, 0.8705, 0.3835], ["Si", 0.3745, 0.622, 0.388], ["Si", 0.626, 0.3695, 0.3829], ["Si", 0.8838, 0.1181, 0.3858], ["Si", 0.6224, 0.8809, 0.3838], ["Si", 0.8633, 0.6254, 0.3895], ["Si", 0.003, 0.2471, 0.3425], ["Si", 0.2451, 0.9999, 0.3425], ["Si", 0.994, 0.7418, 0.3433], ["Si", 0.2491, 0.5012, 0.3429], ["Si", 0.4952, 0.244, 0.343], ["Si", 0.7511, 0.0032, 0.3421], ["Si", 0.499, 0.748, 0.3432], ["Si", 0.7487, 0.502, 0.3426], ["Si", 0.125, 0.125, 0.2999], ["Si", 0.375, 0.375, 0.2999], ["Si", 0.125, 0.625, 0.2999], ["Si", 0.375, 0.875, 0.2999], ["Si", 0.625, 0.125, 0.2999], ["Si", 0.875, 0.375, 0.2999], ["Si", 0.625, 0.625, 0.2999], ["Si", 0.875, 0.875, 0.2999], ["Si", 0.0, 0.0, 0.2571], ["Si", 0.25, 0.25, 0.2571], ["Si", 0.0, 0.5, 0.2571], ["Si", 0.25, 0.75, 0.2571], ["Si", 0.5, 0.0, 0.2571], ["Si", 0.75, 0.25, 0.2571], ["Si", 0.5, 0.5, 0.2571], ["Si", 0.75, 0.75, 0.2571], ["Si", 0.125, 0.375, 0.2142], ["Si", 0.375, 0.125, 0.2142], ["Si", 0.125, 0.875, 0.2142], ["Si", 0.375, 0.625, 0.2142], ["Si", 0.625, 0.375, 0.2142], ["Si", 0.875, 0.125, 0.2142], ["Si", 0.625, 0.875, 0.2142], ["Si", 0.875, 0.625, 0.2142], ["Si", 0.0, 0.25, 0.1714], ["Si", 0.25, 0.0, 0.1714], ["Si", 0.0, 0.75, 0.1714], ["Si", 0.25, 0.5, 0.1714], ["Si", 0.5, 0.25, 0.1714], ["Si", 0.75, 0.0, 0.1714], ["Si", 0.5, 0.75, 0.1714], ["Si", 0.75, 0.5, 0.1714], ["Si", 0.125, 0.125, 0.1285], ["Si", 0.375, 0.375, 0.1285], ["Si", 0.125, 0.625, 0.1285], ["Si", 0.375, 0.875, 0.1285], ["Si", 0.625, 0.125, 0.1285], ["Si", 0.875, 0.375, 0.1285], ["Si", 0.625, 0.625, 0.1285], ["Si", 0.875, 0.875, 0.1285], ["Si", 0.002, 0.0018, 0.0857], ["Si", 0.248, 0.2513, 0.0856], ["Si", 0.0035, 0.4999, 0.0851], ["Si", 0.2481, 0.7481, 0.0854], ["Si", 0.5062, 0.9977, 0.0869], ["Si", 0.7502, 0.2483, 0.085], ["Si", 0.501, 0.5018, 0.0855], ["Si", 0.7485, 0.7502, 0.0859], ["Si", 0.1305, 0.3792, 0.0395], ["Si", 0.3779, 0.1215, 0.0475], ["Si", 0.1277, 0.8788, 0.0434], ["Si", 0.3741, 0.6239, 0.0416], ["Si", 0.6292, 0.38, 0.0429], ["Si", 0.8789, 0.1253, 0.0411], ["Si", 0.6294, 0.8775, 0.0412], ["Si", 0.8786, 0.6298, 0.0448], ["Si", 0.9824, 0.2743, 0.9998], ["Si", 0.2759, 0.9845, 0.0032], ["Si", 0.9865, 0.7702, 0.0026], ["Si", 0.2823, 0.4759, 0.9959], ["Si", 0.4811, 0.2655, 0.0073], ["Si", 0.7821, 0.975, 0.9988], ["Si", 0.4758, 0.7756, 0.0029], ["Si", 0.7766, 0.4883, 0.0023], ["O", 0.4091, 0.6548, 0.7866], ["O", 0.882, 0.8703, 0.986], ["O", 0.7075, 0.1888, 0.4614], ["O", 0.1924, 0.7456, 0.4713], ["O", 0.4527, 0.7662, 0.6207], ["O", 0.0708, 0.002, 0.8845], ["Tm", 0.9242, 0.3775, 0.6987], ["Nb", 0.9112, 0.0982, 0.5633], ["O", 0.2768, 0.4873, 0.7708], ["O", 0.5935, 0.8064, 0.5619], ["O", 0.2829, 0.5451, 0.6214], ["O", 0.0138, 0.2136, 0.5399], ["O", 0.7624, 0.3035, 0.9259], ["O", 0.1918, 0.2269, 0.6018], ["Tm", 0.049, 0.0889, 0.7447], ["O", 0.0021, 0.4634, 0.916], ["Nb", 0.2477, 0.3548, 0.7271], ["Tm", 0.5163, 0.7028, 0.5075], ["O", 0.3839, 0.3704, 0.4433], ["O", 0.7379, 0.0307, 0.952], ["O", 0.0008, 0.9464, 0.5627], ["O", 0.2415, 0.0728, 0.5345], ["O", 0.6795, 0.0725, 0.7215], ["Nb", 0.7461, 0.7797, 0.837], ["O", 0.3714, 0.3553, 0.9906], ["O", 0.3579, 0.8362, 0.5331], ["O", 0.4377, 0.3605, 0.7407], ["Tm", 0.1143, 0.6297, 0.9087], ["Nb", 0.0661, 0.8629, 0.684], ["O", 0.3446, 0.3275, 0.5466], ["O", 0.5396, 0.1965, 0.9653], ["O", 0.6679, 0.7453, 0.4702], ["O", 0.5235, 0.0502, 0.5566], ["Nb", 0.6434, 0.4862, 0.6969], ["O", 0.5446, 0.5444, 0.557], ["O", 0.9444, 0.9131, 0.6392], ["Tm", 0.1565, 0.8999, 0.5149], ["O", 0.2429, 0.8179, 0.7951], ["O", 0.868, 0.3669, 0.4408], ["Nb", 0.9487, 0.0614, 0.8471], ["O", 0.3758, 0.8789, 0.9883], ["O", 0.3794, 0.863, 0.4418], ["O", 0.5198, 0.0303, 0.4715], ["O", 0.8, 0.5247, 0.6837], ["O", 0.2296, 0.0576, 0.9626], ["O", 0.3446, 0.6401, 0.7054], ["O", 0.7676, 0.0725, 0.533], ["O", 0.9159, 0.1546, 0.7912], ["Nb", 0.9282, 0.3258, 0.9025], ["O", 0.1438, 0.753, 0.7203], ["O", 0.8643, 0.4187, 0.848], ["O", 0.0393, 0.2301, 0.868], ["O", 0.8171, 0.1819, 0.8615], ["O", 0.2645, 0.3288, 0.6684], ["O", 0.8584, 0.1419, 0.6146], ["Nb", 0.5556, 0.1819, 0.7308], ["O", 0.5755, 0.1292, 0.8786], ["Tm", 0.8183, 0.0436, 0.675], ["Tm", 0.1877, 0.1559, 0.9104], ["O", 0.8422, 0.9263, 0.8506], ["O", 0.5703, 0.2858, 0.521], ["O", 0.5281, 0.7167, 0.9588], ["Tm", 0.4387, 0.1904, 0.8381], ["O", 0.3015, 0.0484, 0.8571], ["O", 0.3264, 0.979, 0.6136], ["O", 0.6556, 0.276, 0.7907], ["Nb", 0.1707, 0.4019, 0.615], ["O", 0.017, 0.2311, 0.9504], ["O", 0.8156, 0.6718, 0.7934], ["O", 0.0987, 0.4288, 0.7224], ["O", 0.053, 0.7058, 0.9639], ["O", 0.5226, 0.442, 0.9279], ["O", 0.1333, 0.4289, 0.558], ["O", 0.6836, 0.9085, 0.6404], ["O", 0.0669, 0.9883, 0.8063], ["O", 0.2635, 0.5168, 0.9457], ["O", 0.8657, 0.8718, 0.4426], ["O", 0.0332, 0.5206, 0.4703], ["O", 0.3287, 0.2841, 0.8894], ["Nb", 0.8124, 0.2897, 0.8066], ["O", 0.1625, 0.0033, 0.6882], ["Nb", 0.9777, 0.7871, 0.5957], ["O", 0.5489, 0.5124, 0.4718], ["O", 0.21, 0.2031, 0.7475], ["Nb", 0.9378, 0.5643, 0.8115], ["Nb", 0.1964, 0.2317, 0.535], ["O", 0.2264, 0.5187, 0.8642], ["Nb", 0.2407, 0.6711, 0.7631], ["O", 0.4571, 0.4009, 0.8333], ["Nb", 0.6539, 0.7633, 0.6176], ["Nb", 0.6602, 0.1656, 0.9258], ["Nb", 0.3609, 0.4616, 0.8909], ["Nb", 0.4588, 0.4909, 0.7826], ["O", 0.9446, 0.928, 0.7189], ["O", 0.6765, 0.3198, 0.7034], ["O", 0.7273, 0.5507, 0.959], ["O", 0.2046, 0.2568, 0.4756], ["Tm", 0.1543, 0.5835, 0.5133], ["O", 0.6063, 0.6582, 0.663], ["O", 0.0845, 0.7355, 0.6375], ["O", 0.051, 0.9989, 0.4721], ["O", 0.8202, 0.7157, 0.5988], ["O", 0.9363, 0.1831, 0.7016], ["O", 0.4958, 0.4663, 0.6606], ["O", 0.8847, 0.4104, 0.77], ["Nb", 0.4113, 0.6156, 0.653], ["Nb", 0.5908, 0.5979, 0.922], ["O", 0.8821, 0.3846, 0.9916], ["O", 0.6087, 0.5334, 0.7533], ["Nb", 0.6158, 0.1283, 0.5082], ["O", 0.4583, 0.6084, 0.8805], ["O", 0.4668, 0.125, 0.776], ["Tm", 0.2865, 0.1272, 0.654], ["O", 0.7021, 0.6733, 0.8808], ["O", 0.2017, 0.7941, 0.8813], ["O", 0.349, 0.5641, 0.5091], ["O", 0.0843, 0.612, 0.7852], ["O", 0.4536, 0.1494, 0.6859], ["Nb", 0.4652, 0.4371, 0.5235], ["O", 0.076, 0.7325, 0.55], ["Nb", 0.1994, 0.9155, 0.8439], ["O", 0.0256, 0.4183, 0.6402], ["O", 0.6128, 0.8366, 0.8172], ["O", 0.9673, 0.6464, 0.8595], ["Nb", 0.4367, 0.9141, 0.5766]]}, "definitions": "The barrier for holes is the channel's valence edge less the insulator's, and that for electrons is the insulator's conduction edge less the channel's. By our own rule, the glass's valence edge passes over one filled level for every 20 anions, which in oxides usually puts it 0.2 to 0.7 eV under the highest, and with nitrogen can put it further. Its conduction edge passes over up to as many empty levels that are spread over fewer than ten atoms.", "notes_on_the_results": {"why_null": "Most of this design's stacks have no gap, so charge can cross their interfaces and pin the line-up. The mean barriers are left null, as are those of each stack with no gap."}, "run_times": ["r²SCAN and HSE06 on the channel's crystal in our DFT code (8 atoms): 26 s on 16 vCPUs (Intel Xeon).", "melt, quench and vibrations of the glass with PET-MAD, 6 runs (96 atoms): 932 to 2,801 s each on 4 vCPUs (AMD EPYC, Intel Xeon).", "r²SCAN relaxation of the glass in our DFT code, 6 runs (96 atoms): 214 to 690 s each on 16 vCPUs (AMD EPYC, Intel Xeon).", "levels of the glass in our DFT code, once with HSE06 and twice with dielectric-dependent PBE0, 6 runs (96 atoms): 228 to 681 s each on 16 vCPUs (AMD EPYC).", "melt and quench of the insulator on the channel with PET-MAD, 10 runs (213 atoms): 555 to 1,135 s each on 16 vCPUs (AMD EPYC, Intel Xeon).", "r²SCAN relaxation of the stack in our DFT code, 10 runs (213 atoms): 129 to 324 s each on 16 vCPUs (AMD EPYC, Intel Xeon)."]}